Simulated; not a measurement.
{"formula": "Ag2FeGeS4", "space_group": "I-42m", "property": "magnetic ground state among collinear orders", "method": {"name": "r²SCAN", "program": "dft", "known_error": "On insulators without a U in our tests, it told rightly whether a magnet has a net moment or is an antiferromagnet in 124 of 135, missed measured ordered moments by 0.4 μB on average, and gave an order to 9 of 22 that really have none. Its competing phases and elements may have used any of our builds. Put on one zero, their energies agreed within 0.13 meV per atom in nine of ten, but about one magnetic run in fifty ended in another state."}, "notes": ["The moments are spins alone, and a site's is that within a sphere whose radius is about 0.4 of its atom's shortest bond."], "caution": "Some of these results are doubtful; see the notes after them.", "structure": {"cell": {"a": 5.372, "c": 11.851}, "sites": [["Ag", "4d", 0, 0.5, 0.25], ["Fe", "2a", 0, 0, 0], ["Ge", "2b", 0, 0, 0.5], ["S", "8i", 0.2436, 0.2436, 0.3919]], "relaxed_in": "r²SCAN", "starting_structure": "a calculated one from the Open Quantum Materials Database"}, "values": {"magnetic_order": "antiferromagnetic", "kind_of_order_is_decided_in_this_method": true, "net_moment_μB_per_formula_unit": 0.0, "site_moments_μB": {"Fe": [3.26, -3.26], "S": [0.04, -0.04]}, "list_of_orders": [{"order": "the ground state's order (spins opposed in half of the Fe–Fe pairs at 5.37 Å and half at 7.04 Å)", "energy_meV_per_magnetic_atom": -11.3}, {"order": "spins opposed in all of the Fe–Fe pairs at 5.37 Å and half at 7.04 Å", "energy_meV_per_magnetic_atom": -6.0}, {"order": "spins opposed in none of the Fe–Fe pairs at 5.37 Å and all at 7.04 Å", "energy_meV_per_magnetic_atom": -1.1}, {"order": "parallel spins", "energy_meV_per_magnetic_atom": 0}]}, "ground_state": {"method": "r²SCAN", "program": "dft", "energy_above_hull_meV_per_atom": 14}, "notes_on_the_results": {"notes": ["By their coarse meshes of k-points, the list's energies can be several meV off.", "Spins are opposed in half of the Fe–Fe pairs at 5.37 Å and in half at 7.04 Å. The spins form alternating (101) layers, 4.9 Å apart.", "This is the lowest state found from five collinear starts. The list's distances and energies, per Fe, are from rougher runs with fewer k-points, on the structure relaxed from parallel spins. With the full k-points, and relaxed only where that promised a gain, this state lies 10.7 meV per Fe below parallel spins. Relaxing this order promised next to no gain, so its structure is the one to which the parallel start relaxed. The list leaves out the state without moments, which lies at +2459.", "Without a U, the gap in r²SCAN of a compound with moments on an open d shell can be several times too narrow."]}}